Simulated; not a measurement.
{"formula": "BaCaMgZn", "space_group": "F-43m", "property": "orbital make-up of the electronic states", "method": {"name": "r²SCAN, with Löwdin's projections of the states", "program": "our DFT code", "known_error": "In our tests on 61 crystals, our DFT code and VASP agreed within 0.05 eV on a centre and 1 point on a share nine times in ten, but another choice of orbitals often changes a share by 10 to 60% of itself, and typically moves a centre by 0.1 eV, or by 0.3 for an early metal's d and 0.7 for a metal's p."}, "notes": ["Our DFT code projects the states on free atoms' orbitals, made orthogonal by Löwdin's method, and our own script averages over energy, so counts and shares are approximate.", "A shell's centre is the mean energy of the middle 80% of its filled states, over all its element's atoms, and its marks are the means around their 10% and 90% points. Its count includes its share of the bonds, so a formally empty shell has one too.", "In our tests against measurement (in arXiv:1505.05245 and arXiv:2007.11150), r²SCAN put the d states of Zn and Cd 1.6 to 3.2 eV too high.", "Energies are from the Fermi level, and states are counted down to −17 eV. A shell may have gaps between its marks, so its centre is a mean and needn't be a level. Weight in a distant band can pull a mark far out, and the centre too.", "Densities of states are of both spins, and are converged to about 5%, except beside narrow peaks and in dips. Those at the Fermi level are averaged over about 0.1 eV, so beside a steep edge they take in its tail.", "The rest of the states lies in shells that aren't named, such as most elements' outer s, or in no orbital, as between the atoms. Most metals' empty p shells aren't projected on, so their neighbours' counts and shares take in part of that weight.", "The empty d shells of Ba and Ca are projected on for the shares, and not for the counts.", "The d shells of Ba and Ca are wide enough to take in part of the neighbours' states, so their weight at the Fermi level can be too high.", "These states are calculated without spin–orbit coupling, which would split Ba 5p."], "values": {"filled_shells": {"Ba 5p": {"electrons_per_atom": 6.0, "centre_eV": -13.76, "lower_mark_eV": -13.8, "upper_mark_eV": -13.7}, "Zn 3d": {"electrons_per_atom": 10.0, "centre_eV": -7.03, "lower_mark_eV": -7.1, "upper_mark_eV": -7.0}}, "states_at_the_fermi_level_per_eV_per_atom": 0.8, "mean_states_per_eV_per_atom_in_ranges_from_the_fermi_level": {"−1.5 to 0 eV": 0.61, "−0.3 to 0 eV": 0.99, "0 to 0.3 eV": 0.69, "0 to 1.5 eV": 0.66}, "shares_at_the_fermi_level_percent": {"Ba 5d": 45, "Ca 3d": 16, "the rest": 39}, "states_at_the_fermi_level_per_eV_per_atom_of_its_element": {"Ba 5d": 1.44, "Ca 3d": 0.51, "Zn 3d": 0.005}}, "structure": {"cell": {"a": 8.055}, "sites": [["Ba", "4a", 0, 0, 0], ["Ca", "4b", 0.5, 0.5, 0.5], ["Mg", "4c", 0.25, 0.25, 0.25], ["Zn", "4d", 0.75, 0.75, 0.75]], "relaxed_in": "r²SCAN", "starting_structure": "a calculated one from the Alexandria database"}, "ground_state": {"method": "r²SCAN", "program": "our DFT code", "energy_above_hull_meV_per_atom": 107, "magnetic_order": "none"}, "notes_on_the_results": {"notes": ["Within 1.5 eV of the Fermi level the density of states, per eV and atom and averaged over about 0.1 eV, is highest (1.00) at −0.15 eV. It stays above half of that from −0.78 to +0.72 eV. Within 1.5 eV of the Fermi level it is lowest (0.28) at the lower end of that range."]}, "run_times": {"this_property": ["Our DFT code, r²SCAN single point with density of states, 2 runs (4 atoms, 8×8×8 k-mesh, 14×14×14 k-mesh for the density of states): 28 to 29 s each on 4 vCPUs (Intel Xeon).", "Of these, the runs added for the analysis of the shells (methods run: r²SCAN) used 1.9 vCPU-minutes.", "Of these, the runs added for the analysis of the Fermi level (methods run: r²SCAN) used 1.9 vCPU-minutes.", "A calculation may also rest on runs that weren't added for it."]}}